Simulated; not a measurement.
{"formula": "Ba2Ru2Si2C", "space_group": "C2/m", "property": "Mössbauer parameters", "of": {"nucleus": "99Ru"}, "method": {"name": "r²SCAN", "program": "dft", "known_error": "In our tests its isomer shifts missed 11 measured ones by 0.06 mm/s on average, of a range of 1.9."}, "notes": ["The parameters are for atoms at rest. Velocities are for the γ ray of 89.4 keV. The coupling is eQVzz, for the excited level's tabulated quadrupole moment Q of +231 mb (Stone, IAEA, INDC(NDS)-0833, 2021).", "The isomer shift is against Ru metal, from the density at the nucleus by a straight line that is fitted to the measured shifts of 11 sites. Four of those are complex ions, which we calculated in salts of our own choice. We haven't compared this nucleus's calculated couplings with measured ones.", "Where the asymmetry is near 1, the signs and Vzz's axis say little."], "structure": {"cell": {"a": 11.604, "b": 4.19, "c": 7.835, "beta": 124.46}, "sites": [["Ba", "4i", 0.4396, 0, 0.6796], ["Ru", "4i", 0.1821, 0, 0.0661], ["Si", "4i", 0.2093, 0, 0.7866], ["C", "2a", 0, 0, 0]], "relaxed_in": "r²SCAN", "starting_structure": "a calculated one from the Alexandria database"}, "values": {"sites": {"Ru": {"isomer_shift_mm_per_s": -0.05, "quadrupole_coupling_mm_per_s": 0.29, "Vzz_1e21_V_per_m2": 3.74, "asymmetry": 0.88, "Vzz_axis": "at 42° to its shortest bond (to C)"}}}, "ground_state": {"method": "r²SCAN", "program": "dft", "energy_above_hull_meV_per_atom": 58, "magnetic_order": "none"}, "notes_on_the_results": {"notes": ["By Löwdin's projections, Ru's d orbitals hold 7.33 electrons, and dxy + dx²−y² − (dxz + dyz)/2 − dz² is 0.00, with z along the axis of Vzz. These counts move charge from anions to cations, so they compare only between sites with like neighbours, and to about 0.03 electron. A positive imbalance makes Vzz more positive, but uneven p orbitals, which aren't counted, often outweigh it."]}, "run_times": {"this_property": ["r²SCAN single point with electric field gradients, 2 runs (7 atoms): 13 s (1,176 k-points) and 27 s (2,700 k-points) on 16 vCPUs (Intel Xeon).", "r²SCAN single point (7 atoms, 640 k-points): 5 s on 16 vCPUs (AMD EPYC).", "Together these used 12 vCPU-minutes."]}}